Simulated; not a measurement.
{"formula": "InAlSb2", "space_group": "I-42d", "property": "point defect", "of": {"defect": "Sn on In's site"}, "method": {"name": "r²SCAN+rVV10 supercell at one k-point, searched from several starting structures in PBEsol, corrected for its size, and set against HSE06's band edges", "program": "VASP 6.6.1, with our DFT code for the band edges and the permittivity, and pydefect 0.10.1 for the correction", "known_error": "Twenty donors' levels were 0.15 eV from measured ones on average, but the seven deeper than 0.1 eV were 0.4 off and the worst 1.4; formation energies were 0.5 eV off for Schottky and Frenkel pairs, nearly all in halides, and a like calculation of neutral oxygen vacancies was 0.8 eV off."}, "notes": ["Charges from +1 to −1 were calculated, in a supercell of 48 atoms whose images lie 11.8 Å apart. There, at one mean-value k-point, away from Γ, VASP relaxed nine defect structures with PBEsol, and then, with r²SCAN+rVV10, the best at each charge that the defect held. A relaxation stops, often at its first step in the second functional, once it is predicted to gain under 4 meV more in the first or 8 meV in the second, and that gain is counted. One that runs out of steps may have up to 50 meV left. The size correction (after Kumagai and Oba) uses a static permittivity of 13.6 to 13.8 by axis.", "Only the nearest neighbours are listed, so longer bonds may be left out.", "The remaining notes are on the crystal's structure and ground state.", "Without spin–orbit coupling, a narrow gap in r²SCAN+rVV10 of a compound of Sb, Te, Hg or Tl can be too wide as well as too narrow.", "With spin–orbit coupling a gap in r²SCAN+rVV10 is usually too narrow, so it needn't be nearer the real one than the gap without."], "caution": "Some of these results are doubtful; see the notes after them.", "structure": {"cell": {"a": 6.335, "c": 12.634}, "sites": [["In", "4a", 0, 0, 0], ["Al", "4b", 0, 0, 0.5], ["Sb", "8d", 0.271, 0.25, 0.125]], "relaxed_in": "r²SCAN+rVV10", "starting_structure": "a calculated one from the Alexandria database"}, "values": {"host_band_gap_eV": 1.33, "stable_charges": [1, 0], "further_charges_may_be_stable": true, "transition_levels": [{"charges": "+1/0", "above_valence_band_eV": null, "below_conduction_band_eV": null}], "formation_energy_with_fermi_level_at_valence_band_top_eV": {"+1": -0.25, "0": null, "-1": 2.21}, "formation_energy_with_fermi_level_in_mid_gap_eV": 0.41, "growth_for_these_energies": {"favours_the_defect": "most", "chemical_potentials_from_elements_at_0_K_eV": {"Sn": 0.0, "In": -0.39}, "in_equilibrium_with": ["solid AlSb from the Materials Project", "solid SnSb from the Materials Project"]}, "unpaired_electrons": {"+1": 0, "0": 1}}, "ground_state": {"method": "r²SCAN+rVV10", "program": "our DFT code", "energy_above_hull_meV_per_atom": 0, "magnetic_order": "none"}, "notes_on_the_results": {"notes": ["Aligned by the mean electrostatic potential, HSE06's valence-band top lies 0.17 eV below r²SCAN+rVV10's, and its conduction-band bottom 0.07 eV above r²SCAN+rVV10's, whose gap is 1.09 eV with the supercell's settings. These values leave out spin–orbit coupling, which narrows the ground state's gap by 0.20 eV. Unless it is said below, a deep level stays put while those edges move, so its depth changes by that edge's shift.", "It isn't known whether the defect can turn negative.", "At a charge of +1, it has 4 Sb at 2.83 Å, where In had 4 Sb at 2.82 Å. At a charge of 0 the defect has the localised electron. 28% of its orbital is on one Sn, with 45% in all on four Sb nearby. The Sn's 4 bonds to Sb, of 2.83 Å, lengthen by 0.07 Å.", "At a charge of −1 it or the atoms near it can rearrange, but the best such structure that was found misses being stable by 0.10 eV where it comes nearest: it has 3 Sb at 2.87 Å, 2 Al at 3.28 Å and 1 In at 3.34 Å, where In had 4 Sb at 2.82 Å (of which 1 Sb is now 4.06 Å away), and lies 1.7 Å off the site.", "The following capture's numbers are only for information, and aren't settled, since the energy of one of its two charges isn't. At a charge of 0 the defect can capture a hole from the valence-band top, which frees 1.04 eV. The atoms then move, by 2.6 amu^½ Å in mass-weighted distance, and give 0.15 eV to phonons, so the emission peaks at 0.89 eV. By the forces that set off that motion, the phonons' mean energy is 22 meV, and so the Huang–Rhys factor is 6.6. That makes the band 0.14 eV wide at half its height in the cold, and 0.21 eV at 300 K. The two states' parabolas cross 1.3 eV up, which is the classical barrier to capture without light. Any error in HSE06's gap passes into these energies.", "At a charge of 0 the electron is loosely trapped. In our tests such ones came out up to 1.1 eV deeper than in HSE06, so that charge's energy and levels aren't settled.", "These numbers aren't settled, and are only for information. With the Fermi level at the valence-band top, the formation energy came out at 0.78 eV at a charge of 0. A localised carrier's energy is from an orbital of the distorted cell without it, and moves with its band edge from r²SCAN to HSE06. Counted from the valence-band top, the runs put the level (+1/0) at 1.04 eV.", "With the Fermi level less than 0.25 eV above the valence-band top its energy is below zero, so it would form until it had pushed the Fermi level back."]}, "run_times": {"this_property": ["Our DFT code, r²SCAN single point, 2 runs (8 atoms): 6 s (36 k-points) and 11 s (147 k-points) on 4 vCPUs (AMD EPYC).", "Our DFT code, r²SCAN single point with band energies, 3 runs (8 atoms): from 6 s (36 k-points, bands at 7 k-points) to 11 s (36 k-points, bands at 39 k-points) on 4 vCPUs (AMD EPYC), summing to 26 s.", "Our DFT code, HSE06 single point with band energies (8 atoms, 75 k-points, bands at 2 k-points): 57 s on 16 vCPUs (AMD EPYC).", "Our DFT code, r²SCAN DFPT Γ-point phonons, permittivity and Born charges with their ground state (8 atoms, 5×5×5 k-mesh, further k-points of its own for the field's response): 41 s on 16 vCPUs (AMD EPYC).", "pydefect, finite-size charge corrections, 12 runs: 2 to 3 s each on 4 vCPUs (AMD EPYC), summing to 31 s.", "Its runs, timed or not, include those on the perfect crystal, and any on an element, but not those behind its hull of competing phases."]}}